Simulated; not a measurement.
{"film": "NbSi2", "face": "NbSi₂(10-12)", "precursor": "NbI5", "co_reactants": ["SiH2I2"], "about": "A calculated cycle of thermal atomic layer deposition (ALD), in growth on one face of the film itself, so it says nothing of nucleation on another material. Its values are calculated, and use a measurement only where they say so. The precursor and the process may never have been tried, and volatility wasn't calculated. * marks an adsorbed species, (g) a gas and (s) a solid. Formulas show which atoms are joined, and no multiple bonds.", "caveat": "In rev-vdW-DF2's tests of this slab with Cl, CO and an adatom, a finer k-mesh than the energies' moved an energy of adsorption by up to 0.006 eV (0.5%), a wider cell (where the site was the same) by 0.01 eV (1.0%), and more held layers by 0.03 eV (2.5%), where the percentages are of those energies' mean size.", "series": ["Thermal ALD on NbSi₂(10-12) with SiH2I2, in which the metal's precursor changes", "Thermal ALD on NbSi₂(10-12) from NbI5, in which the co-reactant changes", "Thermal ALD from NbI5 and SiH2I2, in which the film or its face changes"], "conditions": "NbI5 at 10 Pa for 2 s, then SiH2I2 at 100 Pa for 10 s, each followed by 5 s in vacuum.", "method": {"slab": "The slab was cut from the crystal at rev-vdW-DF2's lattice (a = 4.810, c = 6.607 Å), and is 7.6 Å thick, with its lowest 52% of atoms held and Si outermost. In rev-vdW-DF2 it had the lowest surface energy, by only 1 to 3%, of 24 endings of 6 low-index faces that aren't polar, each in its smallest cell, at chemical potentials midway between those of the film's equilibria with its two neighbouring solids.", "dft": "Plane-wave PAW DFT in our DFT code. Each adsorbed fragment and each step was calculated alone on a slab about 11 to 14 Å wide. Learned potentials proposed poses and paths, and rev-vdW-DF2 gave the structures and the adsorbates' harmonic vibrations. r²SCAN+rVV10, optB88-vdW and RPBE are single points on those. optB88-vdW is close kin to rev-vdW-DF2, so their agreement shows little. RPBE has no dispersion, and can leave a molecule unbound on those structures, which acts as a false barrier to its landing, so its kinetics means little for bulky precursors.", "network": "The steps were listed by rule: the loss of each ligand, the scissions of small fragments, chosen transfers of H and of ligands, and the ways to volatile products. A step outside that list may be faster. A metal complex or silane that any of our cycles doses is taken only in the pose in which it lands, even where a step makes it on the face. Some have a form that is lower by 0.2 to about 2 eV, so such a step can be far too slow.", "rates": "Harmonic transition-state theory, on the adsorbates' own modes less a saddle's lowest, with those under 50 cm⁻¹ raised to that, and ideal gases with their full entropy. There's no tunnelling, and equivalent paths count once. Diffusion and a molecule's landing in its adsorbed state are assumed to have no barrier. An atom joins or leaves a solid, with no barrier, as a bare adatom. On a flat face a lone one usually lies well above the solid, so the last ligand may leave more easily at a real step or island. A metal atom can also do so with one of the face's O, as at a kink, and in a further run with one halogen. Either can give etching, which may or may not be real. Where DFT's layers of a compound film's own elements, or of Al or Zn, gather into islands, atoms also pass straight between those and the solids, which can speed etching as well as growth, though a step's values are a lone adatom's. Other atoms first have to leave theirs.", "simulation": "Our own mean-field rate equations, with 15 sites a nm² and nothing fitted to measurements, ran from the clean face for up to 100 cycles. Residues can go on building up for thousands, so even a growth that isn't marked as still changing may later fall, or stop. By-products never return, one with a metal, Si or B but no C or H leaves no faster than its vapour pressure in that functional allows (where it isn't also a reactant, and the calculated solids and 100 Pa of O2 can make it up; RPBE's is often many powers of ten above the others', and can give false etching), and the face keeps its structure. In a cycle, residues stay on top and block the face, and a solid that their chemical potentials favour is only noted. The precursor was also run by itself, on the steps that all its cycles on this face share, and once more with its metal's carbides, nitrides, oxides and phosphides free to grow and one atomic layer of the film within reach. Any carbon of its own can also become graphite, with no barrier, in a third such run, and in no other. In those three its own O, and its N except on a nitride, are crowded as its other fragments are. No other solid has a surface of its own, so the model can miss the growth of an oxide that ends a real window. The cycles ended sooner only where they repeated exactly, or were very slow to integrate. Any others are marked as still changing if their deposit varied by over 5% plus 0.005 atoms a nm² in the last 30, unless they swing. A swing's mean can depend on the time steps. The metal and each calculated compound of the film's two elements can grow, with no barrier to nucleation or to mixing, though a bare metal atom reaches a compound only through its pure solid, and one atomic layer of the earlier film can react in each cycle, or in the whole of a reactant's run by itself. Many windows rest on that depth. Si or B that nothing takes up stays adsorbed, so its dose limits itself by assumption. Bare foreign adatoms that are under 1e-20 a site name no solid, unless the face also holds islands of them, or bare carbon chains.", "crowding": "A fragment's binding weakens as in DFT's layers of it, or of one with the same two or more atoms other than H, and steeply beyond the densest, which a small cell can make too sharp for a large ligand. Any other, and NH3, is raised by the layer's spreading pressure times its van der Waals footprint, and if it's volatile by at most its binding. Any attraction in DFT's layers is left out, unless single atoms gather into islands. A gas with a calculated vapour pressure counts as volatile above 1e-4 Pa, a sharp switch that can itself start or stop the growth. Only this cycle's own layers lend their curves, so another cycle on this face may crowd the same fragment differently. A molecule that may lie on top of the layer takes almost no room, so one that evaporates slowly can pile up past a layer. A metal complex's saddle is raised as its reactants are, and any other by the mean of its two sides. There are no hydrogen bonds between unlike species, so NH3 and H2O are hindered too much. In 5678 of our rev-vdW-DF2 calculations of a fragment or a saddle in a layer of another, made after this rule was chosen, the mean rise was 0.52 eV, and 0.80 eV by this rule, whose mean error was 0.50 eV (77% of the rises' mean size). 40% of those layers were of O, CO, Cl or F, and 75% on pure metals. A full layer can jam, since a step's products need their whole size in it, which can give a false lack of growth. Growth can be very sensitive to those sizes: making one residue 7% smaller cut one cycle's a hundredfold, and giving fragments that differ only in H their own sizes, in place of one, moved some onsets by over 200 K, in several functionals alike. The model also assumes that H crowds only H, that bare metal atoms crowd only each other, that a co-reactant's own O, N, halogen, Si, B, Al or Zn species crowd only each other (but for O beside a halide or oxide precursor), and that all the rest crowd each other. In DFT's layers those groups do crowd each other. The assumption stands in for a real layer's defects and for reactions on top of it, so the groups' amounts can add up to more than a real face holds. One further run has a single group."}, "checks_against_measurements": ["This model missed our pass mark against published processes (70% of each outcome right, and temperatures within 50 K, better than guessing their median and 75% in order). So did an earlier version, whose cases guided its changes. It ran at its own doses, on flat faces, and is fitted to no case, but wasn't built blind to any. Growth counted, self-limited or not, at any temperature that the paper tried, unless one foreign solid stayed favoured. The figures are rev-vdW-DF2's. Its new cases are too few for a pass. Of 6 processes that grew the metal, it grew it in 3, but all of those are just old cases with one more dose. In 6 that grew an oxide or a nitride, it grew no metal, but nothing else either. For 7 precursors, its temperatures of decomposition were a mean 219 K from the published ones (42% of the absolute temperature; +162 K with its sign), or 120 K (23%; +40 K) if their carbon can become graphite, against 85 K for guessing their median. Many of the published ones are only upper bounds, and one is disputed. On the old cases, which are no test of the changes, it grew the metal in 19 of the 24 that did (RPBE in 4, and rev-vdW-DF2 in 2 if every adsorbate crowds every other), and wrongly in 3 of the 11 that didn't. It was off by 78 K (16%; +58 K) in 18 lowest reported temperatures of growth, against 47 K for guessing, and by 267 K (50%; +255 K) in 8 of decomposition, or 126 K (24%; +37 K) with graphite, against 86 K. Temperatures outside 50 to 650 °C count as those ends, and without graphite 9 of the 15 precursors didn't decompose below 650 °C. Most of the processes that grew the metal burn the ligands of Ru, Rh or Ir, and none confirms the model's growth from a chloride, or of a silicide or an aluminide.", "Against the tabulated enthalpies of 26 whole reactions of 12 precursors (halides, carbonyls and RuO₄), for each molecule of precursor, the mean absolute error was 1.57 eV (47% of the mean size) in rev-vdW-DF2, 1.59 (47%) in r²SCAN+rVV10, 1.94 (57%) in optB88-vdW and 1.76 (52%) in RPBE. Every one was too far uphill in every method, so the methods' spread doesn't show this error. VASP repeated three of them in all but RPBE, and was a further 0.05 to 0.36 eV uphill (2% to 13% of the error). In rev-vdW-DF2, 93 differences between them of over 0.3 eV (5.1 on average) were 15% off, and 95% had the right sign. So rev-vdW-DF2 missed our pass mark (0.5 eV and 15%). For 3 that burn two precursors' ligands, the mean absolute error was 5.53 eV (8.9% of the mean size) in rev-vdW-DF2, 4.46 (7.1%) in r²SCAN+rVV10, 5.67 (9.1%) in optB88-vdW and 4.88 (7.8%) in RPBE. So rev-vdW-DF2 missed our pass mark (the same).", "Against 15 barriers of small molecules on Ru, Rh, Ir and NiAl, derived from measurements (three are those of functionals that match molecular beams, one of them RPBE), the mean absolute error was 0.41 eV (46% of the mean size) in rev-vdW-DF2, 0.50 (55%) in r²SCAN+rVV10, 0.35 (39%) in optB88-vdW and 0.16 (18%) in RPBE. On average rev-vdW-DF2 put the 7 from the gas 0.56 eV (77%) too low, the 5 splittings on the surface 0.29 eV (31%) too low and the 3 recombinations 0.28 eV (22%) too high. In rev-vdW-DF2, 29 differences between them of over 0.2 eV (0.87 on average) were 58% off, and 86% had the right sign. So rev-vdW-DF2 missed our pass mark (0.2 eV and 25%, with differences under 50% off and 85% right in sign). RPBE met it. Trends between faces are barely tested. No measured case had a halogen, a precursor or a large ligand, or was on Mo or a silicide.", "Against 9 binding energies of H, O and small molecules on Ru, Rh and Ir, derived from measurements, the mean absolute error was 0.33 eV (29% of the mean size) in rev-vdW-DF2, 0.49 (43%) in r²SCAN+rVV10, 0.33 (29%) in optB88-vdW and 0.29 (25%) in RPBE. In rev-vdW-DF2, all of them were too strong. RPBE's error is mostly that of NH₃ and two alkanes, which it binds too weakly or not at all. In rev-vdW-DF2, 7 differences between them of over 0.2 eV (0.61 on average) were 25% off, and 100% had the right sign. So rev-vdW-DF2 missed our pass mark (0.2 eV and 25%, with differences under 50% off and 85% right in sign). Trends between faces are barely tested. No measured case had a halogen, a precursor or a large ligand, or was on Mo or a compound."], "this_network": {"fragments": 26, "steps": {"with a saddle": 30, "with no saddle on their lowest proposed path": 2, "with an estimated top": 2}, "layers": 6}, "how_steps_are_given": "Each functional's list is the reaction energy and the barrier (electronic, in eV), and log10 of the rate constant per second at 200, 300 and 400 °C. All are for the bare face, and count from reactants that lie apart, so crowding changes them. A rate is the constant times each reactant's coverage, and a landing's is for one site at its dose's pressure. The bonds and the prefactor are rev-vdW-DF2's, and the prefactor goes with the electronic barrier at 300 °C. The lists of fastest steps rank only scissions, chosen transfers and desorption, and not additions or most other reverse steps, which may be faster.", "cycle": {"simulation": "rev-vdW-DF2's at 100 °C", "outcome": "self-limited growth", "its last cycle's balance for each Nb atom, to two figures, without traces but with side reactions, which an endless supply of gas can make huge": "6.5 NbI5(g) + 160 SiH2I2(g) → 0.99 NbSi2(s) + 5.5 NbI4(g) + 54 SiI4(g) + 8.1 SiHI3(g) + 100 SiH3I(g) + 9.2 H2(g) + 0.94 SiH4(g)", "doubt": "For its gases to leave at 100 °C, the model's crowding has to weaken their binding: NbI4's by at least 2.6 eV. On a real face they may stay, or react in another way.", "route": "One closed route along that cycle's net flows, for one unit of NbSi2. Others run beside it, so its net reaction needn't be the balance.", "net": {"reaction": "NbI5(g) + 13/2 SiH2I2(g) → NbSi2(s) + 9/2 SiI4(g) + 13/2 H2(g)", "electronic energy, and free energy at 200, 300 and 400 °C with each gas at 1 bar, in eV": {"rev-vdW-DF2": [-2.06, -3.36, -3.58, -3.82], "r²SCAN+rVV10": [-1.79, -3.09, -3.32, -3.56], "optB88-vdW": [-1.44, -2.74, -2.97, -3.21], "RPBE": [-1.01, -2.31, -2.54, -2.78]}, "agreement": "The functionals agree on the sign at 300 °C, where they differ by up to 1.04 eV, or 34% of its mean size.", "by_other_methods": {"about": "Enthalpy at 298 K, partly from measurement. The gases and the solid's free atoms are in each method, in Gaussians, with rev-vdW-DF2's vibrations. The atoms condense by their elements' measured enthalpies of sublimation (CRC Handbook, 2000), and a compound forms from its elements in rev-vdW-DF2. It has no spin–orbit coupling, whose lowering of a heavy atom would put deposition further downhill. No rate or simulation uses it. Against the tabulated enthalpies of 12 reductions of gaseous halides and oxides by H₂, the mean absolute error was 0.46 eV (20% of the mean size) in ωB97M-V, 0.55 (23%) in ωB97M(2) and 0.35 (15%) in CCSD(T). So ωB97M-V missed our pass mark (0.5 eV and 15%). On the 26 reactions by which the slabs' methods were checked, the mean absolute error was 0.72 eV (21% of the mean size) in ωB97M-V, 0.85 (25%) in ωB97M(2) and 0.32 (9.4%) in CCSD(T). On the 3 that burn ligands, the mean absolute error was 1.68 eV (2.7% of the mean size) in ωB97M-V, 1.68 (2.7%) in ωB97M(2) and 0.32 (2.1%) in CCSD(T) (on the 1 that gave a value). No scored case had Rh or Ir.", "enthalpy_at_25_°C_eV": {"CCSD(T)": -2.83, "ωB97M-V": -3.28, "ωB97M(2)": -2.56}}}, "doses": [{"dose": "NbI5", "sum": "3/7 NbSi2(s) + NbI5(g) + 5/3 SiI* → 2/7 Nb5Si3(s) + 5/3 SiI4(g)", "steps": [{"step": "NbI5(g) → NbI5*", "rev-vdW-DF2": [-3.54, 0.0, 3.5, 3.4, 3.4], "r²SCAN+rVV10": [-3.62, 0.0, 3.5, 3.4, 3.4], "optB88-vdW": [-3.32, 0.0, 3.5, 3.4, 3.4], "RPBE": [-1.53, 0.0, 3.5, 3.4, 3.4]}, {"step": "NbI5* → NbI4* + I*, with no saddle by assumption", "note": "Many starts of NbI5* fell apart as they relaxed on the learned potential PET-MAD, so the simulation lets it split and rejoin with no saddle, beside any path that has one. DFT didn't test that.", "reaction_energy_eV": {"rev-vdW-DF2": -1.44, "r²SCAN+rVV10": -1.86, "optB88-vdW": -1.37, "RPBE": -1.25}}, {"step": "NbI4* → NbI3* + I*", "rev-vdW-DF2": [-0.39, 0.19, 10.5, 10.8, 11.1], "r²SCAN+rVV10": [-0.34, 0.26, 9.7, 10.2, 10.6], "optB88-vdW": [-0.45, 0.19, 10.5, 10.9, 11.1], "RPBE": [0.19, 10.4, 10.8, 11.1], "bonds_at_the_saddle": "Nb–I 3.90 Å", "log10_prefactor": 12.5}, {"step": "NbI3* → NbI2* + I*", "rev-vdW-DF2": [-0.28, 0.22, 10.3, 10.7, 11.0], "r²SCAN+rVV10": [-0.14, 0.41, 8.3, 9.1, 9.6], "optB88-vdW": [-0.19, 0.25, 10.0, 10.5, 10.8], "RPBE": [0.03, 0.17, 10.8, 11.1, 11.3], "bonds_at_the_saddle": "Nb–I 3.44 Å", "log10_prefactor": 12.6}, {"step": "NbI2* → NbI* + I*", "rev-vdW-DF2": [0.16, 0.41, 8.4, 9.2, 9.7], "r²SCAN+rVV10": [0.03, 0.34, 9.2, 9.8, 10.2], "optB88-vdW": [0.14, 0.37, 8.8, 9.5, 10.0], "RPBE": [-0.37, 0.0, 13.0, 13.1, 13.1], "bonds_at_the_saddle": "Nb–I 3.42 Å", "log10_prefactor": 12.8}, {"step": "NbI* → Nb* + I*", "rev-vdW-DF2": [0.78, 4.1, 5.5, 6.5], "r²SCAN+rVV10": [0.43, 0.81, 3.8, 5.3, 6.3], "optB88-vdW": [0.68, 0.83, 3.6, 5.1, 6.2], "RPBE": [0.87, 0.96, 2.1, 3.9, 5.2], "bonds_at_the_saddle": "Nb–I 3.80 Å", "log10_prefactor": 12.4}, {"step": "SiI* + I* → SiI2*", "times": "5/3", "rev-vdW-DF2": [0.95, 1.02, 2.0, 3.9, 5.3], "r²SCAN+rVV10": [0.89, 1.15, 0.7, 2.8, 4.3], "optB88-vdW": [0.92, 0.96, 2.7, 4.5, 5.8], "RPBE": [0.94, 0.99, 2.4, 4.2, 5.5], "bonds_at_the_saddle": "I–Si 2.88 Å", "log10_prefactor": 12.9}, {"step": "SiI2* + I* → SiI3*", "times": "5/3", "rev-vdW-DF2": [0.62, 0.68, 5.3, 6.6, 7.5], "r²SCAN+rVV10": [0.92, 0.98, 2.1, 4.0, 5.3], "optB88-vdW": [0.49, 0.56, 6.6, 7.7, 8.4], "RPBE": [0.54, 5.9, 7.1, 7.9], "bonds_at_the_saddle": "I–Si 3.25 Å", "log10_prefactor": 12.6}, {"step": "SiI3* + I* → SiI4*, with no saddle by assumption", "times": "5/3", "note": "Many starts of SiI4* fell apart as they relaxed on the learned potential PET-MAD, so the simulation lets it split and rejoin with no saddle, beside any path that has one. DFT didn't test that.", "reaction_energy_eV": {"rev-vdW-DF2": 1.67, "r²SCAN+rVV10": 1.73, "optB88-vdW": 1.58, "RPBE": 1.37}}, {"step": "SiI4* → SiI4(g)", "times": "5/3", "rev-vdW-DF2": [0.94, 0.94, 7.5, 9.0, 10.1], "r²SCAN+rVV10": [0.85, 0.85, 8.4, 9.8, 10.7], "optB88-vdW": [0.99, 0.99, 7.0, 8.6, 9.7], "RPBE": [-0.3, 0.0, 13.0, 13.1, 13.1], "log10_prefactor": 17.3}, {"step": "Nb* → Nb(s)", "reaction_energy_eV": {"rev-vdW-DF2": -0.3, "r²SCAN+rVV10": 0.05, "optB88-vdW": -0.34, "RPBE": -0.16}}, {"step": "5/7 NbSi2(s) → 1/7 Nb5Si3(s) + Si*", "times": "2", "reaction_energy_eV": {"rev-vdW-DF2": 0.27, "r²SCAN+rVV10": 0.28, "optB88-vdW": 0.15, "RPBE": 0.23}}, {"step": "1/2 Nb(s) + Si* → 1/2 NbSi2(s)", "times": "2", "reaction_energy_eV": {"rev-vdW-DF2": -0.68, "r²SCAN+rVV10": -0.78, "optB88-vdW": -0.56, "RPBE": -0.66}}]}, {"dose": "SiH2I2", "sum": "2/7 Nb5Si3(s) + 13/2 SiH2I2(g) → 10/7 NbSi2(s) + 17/6 SiI4(g) + 13/2 H2(g) + 5/3 SiI*", "steps": [{"step": "SiH2I2(g) → SiH2I2*", "times": "13/2", "rev-vdW-DF2": [-1.57, 0.0, 4.7, 4.6, 4.6], "r²SCAN+rVV10": [-1.6, 0.0, 4.7, 4.6, 4.6], "optB88-vdW": [-1.5, 0.0, 4.7, 4.6, 4.6], "RPBE": [-0.36, 0.0, 4.0, 3.6, 3.3]}, {"step": "SiH2I2* → SiHI* + H* + I*, with no saddle by assumption", "times": "13/2", "note": "Many starts of SiH2I2* fell apart as they relaxed on the learned potential PET-MAD, so the simulation lets it split and rejoin with no saddle, beside any path that has one. DFT didn't test that.", "reaction_energy_eV": {"rev-vdW-DF2": -1.01, "r²SCAN+rVV10": -1.11, "optB88-vdW": -0.87, "RPBE": -1.03}}, {"step": "SiHI* → SiI* + H*", "times": "13/2", "rev-vdW-DF2": [-0.45, 0.02, 13.0, 13.1, 13.1], "r²SCAN+rVV10": [-0.53, 0.03, 13.0, 13.1, 13.1], "optB88-vdW": [-0.45, 0.04, 13.0, 13.0, 13.1], "RPBE": [-0.45, 0.02, 13.0, 13.1, 13.1], "bonds_at_the_saddle": "Si–H 1.94 Å", "log10_prefactor": 13.3}, {"step": "SiI* → Si* + I*", "times": "2", "rev-vdW-DF2": [-0.25, 0.42, 7.8, 8.6, 9.2], "r²SCAN+rVV10": [-0.26, 0.51, 6.9, 7.9, 8.5], "optB88-vdW": [-0.29, 0.44, 7.6, 8.5, 9.0], "RPBE": [-0.15, 0.56, 6.4, 7.4, 8.1], "bonds_at_the_saddle": "Si–I 2.62 Å", "log10_prefactor": 12.3}, {"step": "1/7 Nb5Si3(s) + Si* → 5/7 NbSi2(s)", "times": "2", "reaction_energy_eV": {"rev-vdW-DF2": -0.27, "r²SCAN+rVV10": -0.28, "optB88-vdW": -0.15, "RPBE": -0.23}}, {"step": "SiI* + I* → SiI2*", "times": "17/6", "values": "as above"}, {"step": "SiI2* + I* → SiI3*", "times": "17/6", "values": "as above"}, {"step": "SiI3* + I* → SiI4*, with no saddle by assumption", "times": "17/6", "values": "as above"}, {"step": "SiI4* → SiI4(g)", "times": "17/6", "values": "as above"}, {"step": "2 H* → H2*", "times": "13/2", "note": "Its top is the highest of several saddles.", "rev-vdW-DF2": [0.68, 1.35, -0.7, 1.9, 3.7], "r²SCAN+rVV10": [0.78, 1.51, -2.5, 0.4, 2.5], "optB88-vdW": [0.68, 1.31, -0.3, 2.2, 4.0], "RPBE": [0.61, 1.27, 0.1, 2.6, 4.3], "bonds_at_the_saddle": "H–H 0.77 Å", "log10_prefactor": 13.7}, {"step": "H2* → H2(g)", "times": "13/2", "rev-vdW-DF2": [0.23, 0.23, 13.0, 13.1, 13.1], "r²SCAN+rVV10": [0.3, 0.3, 12.4, 12.8, 13.1], "optB88-vdW": [0.16, 0.16, 13.0, 13.1, 13.1], "RPBE": [0.02, 0.02, 13.0, 13.1, 13.1], "log10_prefactor": 15.1}]}]}, "competing_reactions": {"fastest_steps_of_each_reactant_and_ligand": {"NbI5*": [{"step": "NbI5* → NbI4* + I*", "note": "In DFT further bonds parted beyond its top.", "rev-vdW-DF2": [-1.44, 0.07, 12.0, 12.1, 12.2], "r²SCAN+rVV10": [-1.86, 0.05, 12.1, 12.2, 12.3], "optB88-vdW": [-1.37, 0.08, 11.8, 12.0, 12.1], "RPBE": [-1.25, 0.29, 9.6, 10.2, 10.5], "bonds_at_the_saddle": "Nb–I 3.54 Å", "log10_prefactor": 12.7}, {"step": "NbI5* + Si* → NbI4* + SiI*", "note": "Its top isn't a converged saddle, but is held where a learned potential's was.", "rev-vdW-DF2": [-1.19, 0.6, 6.4, 7.5, 8.3], "r²SCAN+rVV10": [-1.6, 0.66, 5.7, 7.0, 7.8], "optB88-vdW": [-1.08, 0.6, 6.4, 7.5, 8.3], "RPBE": [-1.1, 0.83, 3.9, 5.5, 6.5], "log10_prefactor": 12.8}, {"step": "NbI5* + SiI3* → NbI4* + SiI4*", "note": "In DFT further bonds parted beyond its top.", "rev-vdW-DF2": [0.24, 6.2, 7.4, 8.2], "r²SCAN+rVV10": [-0.13, 0.57, 6.8, 7.9, 8.6], "optB88-vdW": [0.21, 0.54, 7.2, 8.2, 8.9], "RPBE": [0.12, 0.88, 3.5, 5.2, 6.3], "bonds_at_the_saddle": "Nb–I 3.06 Å, I–Si 3.31 Å", "log10_prefactor": 12.9}, {"step": "NbI5* → NbI5(g)", "rev-vdW-DF2": [3.54, 3.54, -18.7, -12.3, -7.9], "r²SCAN+rVV10": [3.62, 3.62, -19.5, -13.0, -8.4], "optB88-vdW": [3.32, 3.32, -16.3, -10.4, -6.2], "RPBE": [1.53, 1.53, 2.8, 5.4, 7.2], "log10_prefactor": 18.8}], "SiH2I2*": [{"step": "SiH2I2* → SiHI* + H* + I*, with no saddle by assumption", "values": "as above"}, {"step": "SiH2I2* → SiH2I* + I*", "rev-vdW-DF2": [-0.83, 0.02, 12.3, 12.3, 12.3], "r²SCAN+rVV10": [-0.85, 0.0, 12.4, 12.4, 12.4], "optB88-vdW": [-0.69, 0.02, 12.2, 12.3, 12.3], "RPBE": [-0.81, 0.06, 11.8, 11.9, 12.0], "bonds_at_the_saddle": "I–Si 3.02 Å", "log10_prefactor": 12.4}, {"step": "SiH2I2* → SiHI2* + H*", "note": "Its lowest proposed path had no saddle. Any further barrier is the height of a pose on that path over the lowest one. In DFT further bonds parted beyond its top.", "rev-vdW-DF2": [-0.19, 0.44, 8.7, 9.4, 9.9], "r²SCAN+rVV10": [-0.16, 0.48, 8.4, 9.1, 9.7], "optB88-vdW": [-0.18, 0.52, 7.9, 8.7, 9.3], "RPBE": [-0.23, 0.31, 10.1, 10.6, 10.9], "log10_prefactor": 13.3}, {"step": "SiH2I2* → SiH2I2(g)", "rev-vdW-DF2": [1.57, 1.57, 0.8, 3.5, 5.4], "r²SCAN+rVV10": [1.6, 1.6, 0.4, 3.2, 5.1], "optB88-vdW": [1.5, 1.5, 1.5, 4.1, 5.9], "RPBE": [0.36, 0.36, 13.0, 13.1, 13.1], "log10_prefactor": 17.3}]}, "the_precursor_alone": {"about": "One dose and purge of the precursor on the clean face at 400 °C, in rev-vdW-DF2's simulation.", "gases_given_off_less_taken_up_per_nm2": {"NbI4(g)": 940, "NbI5(g)": -940, "I(g)": 870, "SiI4(g)": 10, "I2(g)": 0.17}, "left_on_each_nm2": {"I*": 5.4}, "doubt": "For its gases to leave at 400 °C, the model's crowding has to weaken their binding: NbI4's by at least 1.5 eV. On a real face they may stay, or react in another way.", "one_of_its_routes": "NbI5(g) → NbI4(g) + I(g)", "steps": [{"step": "NbI5(g) → NbI5*", "values": "as above"}, {"step": "NbI5* → NbI4* + I*, with no saddle by assumption", "values": "as above"}, {"step": "NbI4* → NbI4(g)", "rev-vdW-DF2": [4.17, 4.17, -25.0, -17.5, -12.2], "r²SCAN+rVV10": [4.41, 4.41, -27.6, -19.6, -14.0], "optB88-vdW": [3.91, 3.91, -22.3, -15.2, -10.3], "RPBE": [2.09, 2.09, -2.8, 0.8, 3.4], "log10_prefactor": 19.2}, {"step": "I* → I(g)", "rev-vdW-DF2": [2.82, 2.82, -15.5, -10.4, -6.7], "r²SCAN+rVV10": [2.89, 2.89, -16.3, -11.0, -7.3], "optB88-vdW": [2.77, 2.77, -15.0, -9.9, -6.4], "RPBE": [2.25, 2.25, -9.5, -5.4, -2.5], "log10_prefactor": 14.4}]}, "by_thermodynamics": {"about": "Each reactant's most favourable overall reaction by itself or with the film, whatever its rate, among the calculated solids and this network's gases, by rev-vdW-DF2's free energy at 300 °C.", "NbI5": {"reaction": "1.321 NbSi2(s) + NbI5(g) → 0.4643 Nb5Si3(s) + 5/4 SiI4(g)", "electronic energy, and free energy at 200, 300 and 400 °C with each gas at 1 bar, in eV": {"rev-vdW-DF2": [-0.12, -0.29, -0.32, -0.35], "r²SCAN+rVV10": [-0.27, -0.43, -0.46, -0.5], "optB88-vdW": [-0.13, -0.3, -0.33, -0.36], "RPBE": [-0.25, -0.42, -0.45, -0.48]}, "agreement": "The functionals agree on the sign at 300 °C, where they differ by up to 0.14 eV, or 36% of its mean size."}, "SiH2I2": {"reaction": "SiH2I2(g) → 1/2 Si(s) + 1/2 SiI4(g) + H2(g)", "electronic energy, and free energy at 200, 300 and 400 °C with each gas at 1 bar, in eV": {"rev-vdW-DF2": [-0.11, -0.29, -0.32, -0.35], "r²SCAN+rVV10": [-0.06, -0.24, -0.27, -0.3], "optB88-vdW": [-0.1, -0.27, -0.3, -0.34], "RPBE": [0.06, -0.11, -0.14, -0.17]}, "agreement": "The functionals agree on the sign at 300 °C, where they differ by up to 0.18 eV, or 70% of its mean size."}}, "decomposition_in_the_gas": {"method": "Single points in Gaussian bases in our DFT code, on PBE0-D3(BJ) structures, for the single steps that a search with the learned potential OrbMol-v2 found likeliest. Saddles have transition-state theory's rates, and bonds that break without one a ceiling, from rejoining at every collision. The rates are for 10 Pa of the vapour in 100 Pa of N2, and are forward ones alone, so less is lost where the products rejoin. Surfaces, chains and routes of several steps aren't counted, and can be far faster. Against 5 measured rates of silanes' and aluminium alkyls' eliminations at high pressure, the rates were off by a mean factor of 18.1 in ωB97M-V, 19.8 in PBE0-D3(BJ) and 86.0 in r²SCAN-D4. As free-energy barriers, in ωB97M-V, 8 differences between them of over 0.2 eV (0.68 on average) were 29% off, and 100% had the right sign. So ωB97M-V missed our pass mark (tenfold, with differences under 50% off and 85% right in sign). No transition metal's rate was checked, nor the slowing at low pressure. These rates aren't in the simulation.", "NbI5": {"fastest_at_400_°C": "NbI5 → NbI4 + I", "doubts": ["Some of these results are doubtful; see the notes after them."], "log10 of a ceiling on the calculated channels' forward rate per second at 200, 300 and 400 °C": {"ωB97M-V": [3.8, 4.8, 5.5], "PBE0-D3(BJ)": [0.9, 2.7, 3.9], "r²SCAN-D4": [0.4, 2.3, 3.6], "ωB97M(2)": [0.5, 2.4, 3.6], "CCSD(T)": [1.1, 2.9, 4.0]}, "notes_on_the_results": {"doubts": ["ωB97M-V's energy of NbI5 → NbI4 + I is 37 kJ/mol below CCSD(T)'s 159 (both electronic), so the main value is unsure."]}}, "SiH2I2": {"fastest_at_400_°C": "SiH2I2 → SiHI + HI", "log10 of the calculated channels' forward rate per second at 200, 300 and 400 °C": {"ωB97M-V": [-13.2, -8.7, -5.7], "PBE0-D3(BJ)": [-14.2, -9.5, -6.2], "r²SCAN-D4": [-14.1, -9.3, -6.1], "ωB97M(2)": [-13.8, -9.3, -6.1], "CCSD(T)": [-13.5, -9.0, -5.8]}}}}, "simulated_growth": {"about": "Simulated every 25 °C. Growth is the metal's atoms a nm² in the last cycle, and counts from 0.15. It's unlimited, as in chemical vapour deposition, if it's over 30 or if a dose of the precursor by itself still deposits over a quarter as much after 200 to 1,900 s of it, on the shared steps, which lack any traps or routes that this cycle's add. That deposit may then still be changing, by tenfold or more. What one reactant deposits otherwise is named at about that share, and etching is a net loss of the metal. Such rates assume an endless supply of gas. Self-limited growth needn't be saturated, since the cycle may clear the residues that stop a reactant by itself. A window is where growth is self-limited, the metal's share of the deposit is within 9 at.% of the film's, the precursor doesn't go on depositing with its residues, and no foreign solid is named. One is named only if it's favoured at the end of every dose (in unlimited growth, of the precursor's), among the elements and the incomplete set of compounds, nearly all binary, that were calculated. The face also has to hold over one atom a nm² of each of its foreign elements, even if only in whole ligands, so a solid may be favoured within a window too. Of several, the one that gains most for each of its atoms is named, though another may be more stable. All four functionals put every checked deposition from a halide, a carbonyl or RuO4 too far uphill, by about half of its enthalpy's mean size, so a lack of growth, or etching, may be false even where they agree.", "doubt": "NbI4 leaves as fast as its vapour pressure in the model allows at 75 to 150 °C in rev-vdW-DF2; 75 to 125 °C in r²SCAN+rVV10; 125 to 200 °C in optB88-vdW. That rate is an upper bound, and the pressure can be several powers of ten off, so any etching, onset or end of growth there is unsure. In rev-vdW-DF2 NbI5's dose is over 10,000 times its vapour pressure at 50 to 75 °C, so it would probably just condense there. The model doesn't let it, so any growth there may be false. In rev-vdW-DF2 at 150 to 400 °C a dose converts or removes nearly all of the main solid in the one layer within reach, so with a deeper reach it might go on. Near or below the simulated amounts of I* and Si*, DFT's layers rebuild the face or react, so their saturation is unsure, and a real face may go on reacting. Whether rev-vdW-DF2 has a window rests on which adsorbates are assumed to crowd each other.", "rev-vdW-DF2": {"outcomes": {"50 to 75 °C": "no growth of NbSi2", "100 °C": "self-limited growth", "125 °C": "no growth of NbSi2", "150 to 650 °C": "etching; a dose converts or removes nearly all of the main solid within reach, so the amounts may depend on that assumed depth"}, "°C": [100, 150, 200, 250, 300, 350, 400], "Nb in a cycle": [0.19, -5.0, -5.0, -5.0, -5.0, -5.0, -5.0], "Si in a cycle": [0.38, -10, -10, -10, -10, -10, -10], "Nb from the precursor alone": ["etches all within reach", "etches all within reach", "etches all within reach", "etches all within reach", "etches all within reach", "etches all within reach", "etches all within reach"], "at_75_°C_where_the_cycles_give_no_growth": {"left_on_each_nm2": {"H*": 7.8, "SiI*": 6.0, "I*": 3.8, "NbI3*": 0.79}, "most_limiting_step": "NbI* → Nb* + I*, in the dose and purge of NbI5. Its barrier on the bare face is 0.78 eV. Made ten times faster both ways, it raises the growth a few cycles later from 0.12 to 0.31, the most of 21 tried that pile up no residue. Over the last 20 of 200 more cycles the mean growth is 0.31 with that haste, and 0.12 without. It makes a bare adatom, which real growth may not need."}}, "r²SCAN+rVV10": {"outcomes": {"50 °C": "no growth of NbSi2", "75 to 100 °C": "no growth of NbSi2, with solid Nb3I8 favoured", "125 °C": "etching, with solid Nb3I8 favoured", "150 to 650 °C": "etching; a dose converts or removes nearly all of the main solid within reach, so the amounts may depend on that assumed depth"}, "°C": [100, 150, 200, 250, 300, 350, 400], "Nb in a cycle": [0, -1.8, -5.0, -5.0, -5.0, -5.0, -5.0], "Si in a cycle": [-0.007, -3.5, -10, -10, -10, -10, -10], "Nb from the precursor alone": [0, "etches all within reach", "etches all within reach", "etches all within reach", "etches all within reach", "etches all within reach", "etches all within reach"], "still_changing_in_the_last_cycle": "50 °C", "at_100_°C_where_the_cycles_give_no_growth": {"left_on_each_nm2": {"H*": 12, "SiI*": 4.1, "I*": 2.6, "NbI4*": 0.94}}}, "optB88-vdW": {"outcomes": {"50 to 75 °C": "no growth of NbSi2", "175 °C": "self-limited growth; a dose converts or removes nearly all of the main solid within reach, so the amounts may depend on that assumed depth", "200 to 650 °C": "etching; a dose converts or removes nearly all of the main solid within reach, so the amounts may depend on that assumed depth"}, "°C": [100, 150, 200, 250, 300, 350, 400], "Nb in a cycle": [0.29, 1.8, -5.0, -5.0, -5.0, -5.0, -5.0], "Si in a cycle": [0.58, 3.6, -10, -10, -10, -10, -10], "Nb from the precursor alone": [0, "etches all within reach", "etches all within reach", "etches all within reach", "etches all within reach", "etches all within reach", "etches all within reach"], "at_75_°C_where_the_cycles_give_no_growth": {"left_on_each_nm2": {"SiI*": 6.0, "H*": 3.9, "I*": 1.8, "NbI3*": 1.6}, "most_limiting_step": "NbI* → Nb* + I*, in the dose and purge of NbI5. Its barrier on the bare face is 0.83 eV. Made ten times faster both ways, it raises the growth a few cycles later from 0.071 to 0.16, the most of 18 tried that pile up no residue. Over the last 20 of 200 more cycles the mean growth is 0.16 with that haste, and 0.071 without. It makes a bare adatom, which real growth may not need."}}, "RPBE": {"outcomes": {"50 to 75 °C": "etching", "100 to 650 °C": "etching; a dose converts or removes nearly all of the main solid within reach, so the amounts may depend on that assumed depth"}, "°C": [100, 150, 200, 250, 300, 350, 400], "Nb in a cycle": [-2.7, -5.0, -5.0, -5.0, -5.0, -5.0, -5.0], "Si in a cycle": [-5.4, -10, -10, -10, -10, -10, -10], "Nb from the precursor alone": ["etches all within reach", "etches all within reach", "etches all within reach", "etches all within reach", "etches all within reach", "etches all within reach", "etches all within reach"]}, "rev-vdW-DF2, if every adsorbate crowds every other": {"50 °C": "no growth of NbSi2", "75 to 125 °C": "no growth of NbSi2, with solid NbI4 favoured", "150 to 175 °C": "no growth of NbSi2, with solid Nb3I8 favoured", "200 °C": "etching, with solid Nb3I8 favoured", "225 to 650 °C": "etching; a dose converts or removes nearly all of the main solid within reach, so the amounts may depend on that assumed depth"}, "rev-vdW-DF2, if a metal atom can join or leave the film with one halogen, as at a kink": {"50 °C": "no growth of NbSi2", "75 °C": "self-limited growth, off the film's composition; a dose converts or removes nearly all of the main solid within reach, so the amounts may depend on that assumed depth", "100 to 125 °C": "self-limited growth; a dose converts or removes nearly all of the main solid within reach, so the amounts may depend on that assumed depth", "150 to 650 °C": "etching; a dose converts or removes nearly all of the main solid within reach, so the amounts may depend on that assumed depth"}}, "one_simulated_cycle": {"about": "Cycle 16 of rev-vdW-DF2's simulation at 100 °C, on each nm². Only the largest amounts are given.", "doses": [{"dose": "NbI5", "gases_given_off_less_taken_up": {"NbI5(g)": -2.7, "SiI4(g)": 1.7, "NbI4(g)": 0.95, "SiHI3(g)": 0.65, "H2(g)": 0.022, "SiH2I2(g)": 0.0085}, "left_after_its_purge": {"SiI*": 6.0, "H*": 3.1, "NbI3*": 2.4, "I*": 0.051}, "change_in_solids": {"NbSi2(s)": -1.8, "Nb5Si3(s)": 0.36, "Nb3Si2(s)": 0.048}}, {"dose": "SiH2I2", "gases_given_off_less_taken_up": {"SiH2I2(g)": -32, "SiH3I(g)": 19, "SiI4(g)": 8.6, "H2(g)": 1.7, "NbI5(g)": 1.4, "SiHI3(g)": 0.9, "SiH4(g)": 0.18}, "left_after_its_purge": {"SiI*": 6.0, "H*": 3.8, "I*": 3.8, "NbI3*": 0.82}, "change_in_solids": {"NbSi2(s)": 1.9, "Nb5Si3(s)": -0.36, "Nb3Si2(s)": -0.048}}]}, "simulated_window_up_to_400_°C": {"rev-vdW-DF2": "100 °C", "r²SCAN+rVV10": "none", "optB88-vdW": "100 to 175 °C", "RPBE": "none", "agreement": "The functionals disagree on whether there is one.", "rev-vdW-DF2, if every adsorbate crowds every other": "none", "rev-vdW-DF2, if a metal atom can join or leave the film with one halogen, as at a kink": "100 to 125 °C", "caveat": "Within rev-vdW-DF2's window, a long dose of the precursor by itself favours solid NbI5. So it would condense at this pressure."}}